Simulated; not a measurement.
{"formula": "VPd9Sb2", "space_group": "P4/mmm", "property": "relaxed structure and formation energy", "method": {"name": "r²SCAN", "program": "dft", "known_error": "On magnetic metals in our tests, it missed measured formation enthalpies by 0.08 eV per atom and volumes by 2% on average. Its competing phases and elements may have used any of our builds. Put on one zero, their energies agreed within 0.13 meV per atom in nine of ten, but about one magnetic run in fifty ended in another state."}, "notes": ["A learned potential took the relaxation's first steps, and DFT finished it. No distortion of lower symmetry was looked for, except any that an order of spins or orbitals brings, so the crystal may be unstable against one.", "The values with spin–orbit coupling rest on a further run, with no atom moved and the spins started along c. All the others leave it out.", "The hull is built from a list of measured and predicted phases of these elements, in the same method. Most of those were relaxed by a learned potential and then loosely by DFT, which in a few left the potential's cell as it was.", "In our tests the cohesive energies of 22 transition metals missed by 0.4 eV per atom on average, and a compound carries its elements' errors in proportion.", "The states at the Fermi level are averaged over about 0.1 eV.", "A label such as Pd1 counts that element's sites, in the structure's order.", "The formation energy is relative to bcc V, fcc Pd (ferromagnetic in r²SCAN, unlike the real metal; the moments lower that metal by about 10 meV per Pd atom) and rhombohedral Sb.", "Our list of phases has no other structure of this formula, so none was compared.", "r²SCAN can give a metal moments that are too large, or that the real one lacks, and can choose the wrong order."], "values": {"formation_energy_eV_per_atom": -0.333, "energy_above_hull_meV_per_atom": 44, "cohesive_energy_eV_per_atom": 4.22, "band_gap_eV": 0.0, "states_at_fermi_level_per_eV_per_atom": 0.63, "unenhanced_sommerfeld_coefficient_mJ_per_K2_per_mol_of_atoms": 1.49, "density_g_per_cm3": 11.04, "volume_Å3_per_atom": 15.7, "magnetic_order": "antiferromagnetic", "kind_of_order_is_decided_in_this_method": true, "net_moment_μB_per_formula_unit": 0.0, "formation_energy_with_spin_orbit_eV_per_atom": -0.328, "band_gap_with_spin_orbit_eV": 0.0, "states_at_fermi_level_with_spin_orbit_per_eV_per_atom": 0.63, "dimensions_of_bonding": 3, "is_polar": false, "nearest_neighbours_Å": {"Pd–Pd": 2.74, "V–Pd": 2.74, "Pd–Sb": 2.81}, "neighbours": {"V": "12 Pd (8 at 2.74 and 4 at 2.81 Å) [cuboctahedron]", "Pd1": "8 Pd at 2.74 Å and 4 V at 2.81 Å [cuboctahedron]", "Pd2": "8 Pd (4 at 2.81 and 4 at 2.83 Å) and 4 Sb at 2.85 Å [cuboctahedron]", "Pd3": "4 Sb at 2.81 Å and 8 Pd (4 at 2.83 and 4 at 2.86 Å) [cuboctahedron]", "Pd4": "2 V at 2.74 Å, 8 Pd (2 at 2.74, 4 at 2.81 and 2 at 2.86 Å) and 2 Sb at 2.83 Å [cuboctahedron]", "Sb": "12 Pd (4 at 2.81, 4 at 2.83 and 4 at 2.85 Å) [cuboctahedron]"}, "shortest_distances_of_other_pairs_Å": {"V–Sb": 3.91, "V–V": 3.98, "Sb–Sb": 3.98}, "lowest_mixture_of_other_formulas": [{"formula": "Pd20Sb7", "space_group": "R-3", "share_of_atoms": 0.643, "formation_energy_eV_per_atom": -0.439, "structure_is_from": "the Materials Project"}, {"formula": "VPd3", "space_group": "I4/mmm", "share_of_atoms": 0.286, "formation_energy_eV_per_atom": -0.278, "structure_is_from": "the Materials Project"}, {"formula": "VPd5", "space_group": "Cmmm", "share_of_atoms": 0.071, "formation_energy_eV_per_atom": -0.224, "structure_is_from": "Alexandria"}], "energy_above_that_mixture_meV_per_atom": 44}, "structure": {"cell": {"a": 3.977, "c": 11.907}, "sites": [["V", "1a", 0, 0, 0], ["Pd", "1c", 0.5, 0.5, 0], ["Pd", "2e", 0, 0.5, 0.5], ["Pd", "2h", 0.5, 0.5, 0.3309], ["Pd", "4i", 0, 0.5, 0.1586], ["Sb", "2g", 0, 0, 0.328]], "relaxed_in": "r²SCAN", "before_relaxation": {"source": "a calculated one from the Alexandria database", "space_group": "P4/mmm", "cell": {"a": 4.003, "c": 12.02}, "sites": [["V", "1a", 0, 0, 0], ["Pd", "1c", 0.5, 0.5, 0], ["Pd", "2e", 0, 0.5, 0.5], ["Pd", "2h", 0.5, 0.5, 0.3299], ["Pd", "4i", 0, 0.5, 0.1571], ["Sb", "2g", 0, 0, 0.3283]]}}, "run_times": {"relaxation_and_ground_state": ["The learned potential PET-OMat, first guess at the structure, which DFT may not use (12 atoms): 8 s on 4 vCPUs (Intel Xeon).", "r²SCAN single point, 3 runs (12 atoms): from 19 s (50 k-points, spin-polarised) to 39 s (256 k-points, spin-polarised, light settings) on 4 vCPUs (Intel Xeon), summing to 82 s.", "r²SCAN single point, 7 runs (spin-polarised): from 13 s (12 atoms, 486 k-points) to 43 s (24 atoms, 128 k-points, light settings) on 16 vCPUs, summing to 2.9 min.", "r²SCAN relaxation (12 atoms, 196 k-points, spin-polarised, 5 steps): 28 s on 16 vCPUs (Intel Xeon).", "r²SCAN single point with band energies (24 atoms, 243 k-points, bands at 65 k-points, spin-polarised): 88 s on 16 vCPUs (Intel Xeon).", "r²SCAN single point with density of states (24 atoms, 75 k-points, 600-point k-mesh for the density of states, spin-polarised): 37 s on 16 vCPUs (AMD EPYC).", "r²SCAN+SOC single point with density of states (24 atoms, 75 k-points, 600-point k-mesh for the density of states): 5.3 min on 16 vCPUs (Intel Xeon).", "Together these used 3.0 vCPU-hours."]}}